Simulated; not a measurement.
{"formula": "RbScGeS4", "space_group": "P2_1/m", "property": "effective masses", "method": {"name": "r²SCAN+rVV10 without spin–orbit coupling or phonons, as the bare bands' conductivity masses, averaged over each edge's carriers at 300 K", "program": "The DFT code and BoltzTraP2 26.3.1", "known_error": "In our tests against HSE06 with spin–orbit coupling, r²SCAN's mean masses were 8% off for the electrons of 12 semiconductors and 13% off for the holes of nine, which were mostly too light."}, "notes": ["A carrier's mass is the harmonic mean over directions.", "The distance to the next band is the least at one k-point, among the states within 0.1 eV of the edge.", "Coordinates of k are in the reciprocal axes of the conventional cell.", "The remaining notes are on the crystal's structure and ground state.", "The gap in r²SCAN+rVV10 is typically 20 to 30% too narrow, by our tests."], "structure": {"cell": {"a": 6.209, "b": 6.622, "c": 8.864, "beta": 109.09}, "sites": [["Rb", "2e", 0.2549, 0.25, 0.4466], ["Sc", "2e", 0.2818, 0.25, 0.9518], ["Ge", "2e", 0.7301, 0.25, 0.8407], ["S", "2e", 0.9314, 0.25, 0.6807], ["S", "2e", 0.971, 0.25, 0.0821], ["S", "4f", 0.4845, 0.5044, 0.8067]], "relaxed_in": "r²SCAN+rVV10", "starting_structure": "a calculated one from the Alexandria database"}, "values": {"electron_mass_mₑ": 1.1, "electron_masses_by_direction_mₑ": {"along b": 0.55, "at 3° from a": 1.3, "at 3° from the normal to the ab plane": 22}, "electron_density_of_states_mass_mₑ": 1.8, "effective_density_of_conduction_states_at_300_K_per_cm3": 6.1e+19, "conduction_bottom_at": "zone-boundary point k = (0.5, 0, −0.5)", "distance_to_the_next_conduction_band_eV": 0.29, "hole_mass_mₑ": 1.3, "hole_masses_by_direction_mₑ": {"along b": 0.44, "at 2° from the normal to the bc plane": 23, "at 2° from c": 41}, "hole_density_of_states_mass_mₑ": 5.2, "effective_density_of_valence_states_at_300_K_per_cm3": 3e+20, "valence_top_at": "near k = (0.2, 0, −0.13)", "distance_to_the_next_valence_band_eV": 0.37}, "ground_state": {"method": "r²SCAN+rVV10", "program": "dft", "energy_above_hull_meV_per_atom": 39, "magnetic_order": "none"}, "run_times": {"this_property": ["r²SCAN+rVV10 single point with band energies, 6 runs (14 atoms, 24 k-points): from 10 s (bands at 55 k-points) to 41 s (bands at 254 k-points) on 16 vCPUs (Intel Xeon), summing to 2.3 min.", "r²SCAN+rVV10 single point with band energies (14 atoms, 24 k-points, bands at 1 k-point): 8 s on 4 vCPUs (Intel Xeon).", "BoltzTraP2, band interpolation and Boltzmann transport (14 atoms, 4 bands, 729 irreducible k-points): 31 s on 4 vCPUs (AMD EPYC).", "Together these used 40 vCPU-minutes."]}}